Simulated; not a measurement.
{"formula": "Sc4FeIr3", "space_group": "I4/mmm", "property": "Bader charges", "method": {"name": "r²SCAN, with Bader's analysis of the density", "program": "our DFT code", "known_error": "In our tests on over 100 crystals, our DFT code's and VASP's mean charges of an element differed by 0.01 e in the median, and by about 0.3 e at most, in perchlorates, where our DFT code's match a calculation with all the electrons."}, "notes": ["Sites are numbered by element in the order of the structure's list, and are given only where an element's atoms differ by 0.05 e or more.", "A Bader charge is not an oxidation state: in a salt it's usually smaller, and in an alloy it also counts how the atoms share the space.", "Our own script averages the atoms' charges, and gives any maximum of the density on a bond between two like atoms of a non-metal or metalloid to those atoms.", "Electrons between the atoms, as in an electride, count as an atom's unless the density has a maximum there.", "The values leave out spin–orbit coupling.", "The remaining notes are on the crystal's structure and ground state.", "r²SCAN puts the magnetic metals Cr, Fe and Co too low in energy beside many of their compounds, so one that has been made can seem unstable, most of all where that element is among its competing phases.", "r²SCAN can give a metal moments that are too large, or that the real one lacks, and can choose the wrong order."], "values": {"mean_charges_e": {"Sc": 1.58, "Fe": -0.62, "Ir": -1.9}, "charges_of_unlike_sites_e": {"Ir1": -2.23, "Ir2": -1.73}, "mean_basin_volumes_Å3": {"Sc": 9.8, "Fe": 17.6, "Ir": 25.2}}, "structure": {"cell": {"a": 4.484, "c": 13.204}, "sites": [["Sc", "8g", 0, 0.5, 0.1259], ["Fe", "2a", 0, 0, 0], ["Ir", "2b", 0, 0, 0.5], ["Ir", "4e", 0, 0, 0.2492]], "relaxed_in": "r²SCAN", "starting_structure": "a calculated one from the Alexandria database"}, "ground_state": {"method": "r²SCAN", "program": "our DFT code", "energy_above_hull_meV_per_atom": 48, "magnetic_order": "antiferromagnetic"}, "run_times": {"this_property": ["Our DFT code, r²SCAN single point with Bader charges (16 atoms, 320 k-points, spin-polarised): 36 s on 16 vCPUs (AMD EPYC)."]}}